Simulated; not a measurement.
{"formula": "SrCa4(PO4)3F", "space_group": "P6_3", "property": "phonon spectrum", "method": {"name": "harmonic phonons by finite displacements in r²SCAN", "program": "The DFT code for the forces and phonopy 4.13 for the interpolation, with our own scripts for the force constants and sums", "known_error": "In our tests of r²SCAN on insulators without moments, the highest optical frequency at Γ, without any longitudinal shift, was typically 1.3% from the measured one (91 crystals) and the entropy at 298 K 1.2% (62), with nine in ten within about 6 and 4%, but one soft polar mode was 30% too low."}, "notes": ["The force constants are from frozen waves at 4 distinct wavevectors, on a superlattice that is at least 13 Å across.", "The LO–TO splitting is from Born charges and ε∞ found by perturbation theory with r²SCAN.", "The sums over the modes are given whether or not the crystal survives to each temperature, and leave out anharmonicity and thermal expansion.", "An instability between the calculated wavevectors could be missed, as could a weak one to a uniform strain.", "The Debye temperature is that of a Debye spectrum with the same mean frequency, and can lie far from the usual one, which rests on the sound waves.", "The dispersion's lines are in the reciprocal axes of the conventional cell, and run from Γ up to the wave that doubles the primitive cell. A point with * is interpolated, which is least sure for the lowest branches, and can make a real mode imaginary. At ζ = 0 the longitudinal modes have their shift for that direction. Only the lowest and the highest modes are listed, and … stands for the rest.", "The remaining notes are on the crystal's structure and ground state.", "The gap in r²SCAN is typically 20 to 30% too narrow, by our tests."], "structure": {"cell": {"a": 9.402, "c": 6.987}, "sites": [["Sr", "2b", "1/3", "2/3", -0.0023], ["Ca", "2b", "1/3", "2/3", 0.4977], ["Ca", "6c", 0.0071, 0.2476, 0.2475], ["P", "6c", 0.0278, 0.3927, 0.7497], ["O", "6c", 0.0752, 0.3247, 0.5756], ["O", "6c", 0.0956, 0.3517, 0.9293], ["O", "6c", 0.113, 0.5817, 0.7306], ["O", "6c", 0.1597, 0.6844, 0.2636], ["F", "2a", 0, 0, 0.2686]], "relaxed_in": "r²SCAN", "starting_structure": "a calculated one from the Materials Project"}, "values": {"has_imaginary_modes": false, "highest_frequency_cm-1": 1123, "optical_frequencies_at_gamma_cm-1": [42, 42, 85, 85, 95, 104, 115, 115, 120, 120, 131, 131, 140, 140, 149, 149, 150, 153, 156, 159, 160, 163, 171, 171, 179, 179, 184, 188, 201, 201, 204, 204, 205, 206, 211, 211, 218, 218, 218, 223, 223, 230, 230, 231, 232, 235, 235, 238, 240, 240, 252, 257, 257, 259, 259, 261, 262, 268, 268, 268, 273, 273, 274, 289, 294, 307, 307, 312, 312, 421, 426, 426, 427, 427, 439, 439, 439, 455, 455, 465, 470, 554, 554, 554, 567, 567, 572, 572, 575, 578, 578, 584, 587, 587, 592, 593, 599, 602, 602, 949, 950, 951, 951, 953, 953, 1020, 1023, 1023, 1027, 1027, 1033, 1033, 1035, 1039, 1044, 1044, 1055, 1055, 1065, 1071, 1080, 1080, 1123], "frequencies_at_zone_boundary_cm-1": {"M": [53, 67, 67, 70, 80, 90, 98, 100, 107, 113, 117, 121, 123, 130, 136, 138, 140, 143, 145, 147, 148, 149, 158, 159, 164, 165, 168, 169, 174, 178, 188, 189, 190, 191, 191, 198, 204, 211, 211, 217, 217, 218, 220, 220, 224, 229, 231, 235, 239, 240, 242, 243, 246, 251, 254, 257, 257, 262, 263, 266, 266, 274, 274, 277, 284, 291, 293, 300, 312, 322, 324, 362, 421, 421, 425, 429, 435, 439, 442, 443, 453, 454, 464, 468, 554, 554, 555, 568, 568, 572, 574, 576, 577, 579, 583, 586, 587, 594, 597, 603, 604, 606, 948, 949, 951, 952, 953, 953, 1021, 1023, 1025, 1026, 1031, 1033, 1034, 1039, 1043, 1048, 1052, 1054, 1060, 1065, 1072, 1106, 1111, 1122], "A": [68, 68, 76, 76, 90, 90, 103, 103, 106, 106, 122, 122, 139, 139, 139, 139, 155, 155, 157, 157, 158, 158, 166, 166, 170, 170, 171, 171, 177, 177, 181, 181, 192, 192, 196, 196, 209, 209, 212, 212, 216, 216, 224, 224, 226, 226, 228, 228, 235, 235, 243, 243, 245, 245, 259, 259, 266, 266, 266, 266, 274, 274, 275, 275, 276, 276, 307, 307, 308, 308, 308, 308, 427, 427, 431, 431, 444, 444, 444, 444, 447, 447, 458, 458, 559, 559, 562, 562, 571, 571, 573, 573, 575, 575, 592, 592, 594, 594, 595, 595, 600, 600, 949, 949, 952, 952, 952, 952, 1019, 1019, 1021, 1021, 1035, 1035, 1035, 1035, 1038, 1038, 1076, 1076, 1079, 1079, 1079, 1079, 1103, 1103], "L": [77, 77, 87, 87, 95, 95, 100, 100, 111, 111, 118, 118, 125, 125, 140, 140, 149, 149, 155, 155, 161, 161, 165, 165, 175, 175, 178, 178, 182, 182, 188, 188, 192, 192, 199, 199, 204, 204, 207, 207, 212, 212, 217, 217, 219, 219, 231, 231, 238, 238, 241, 241, 246, 246, 254, 254, 261, 261, 268, 268, 272, 272, 276, 276, 287, 287, 291, 291, 314, 314, 324, 324, 427, 427, 433, 433, 443, 443, 445, 445, 448, 448, 461, 461, 561, 561, 563, 563, 565, 565, 573, 573, 577, 577, 586, 586, 596, 596, 597, 597, 600, 600, 949, 949, 952, 952, 953, 953, 1018, 1018, 1023, 1023, 1031, 1031, 1037, 1037, 1045, 1045, 1054, 1054, 1080, 1080, 1087, 1087, 1108, 1108]}, "dispersion_cm-1": {"(ζ, 0, 0)": {"ζ = 0": [0, 0, 0, 42, 54, 85, 85, 95, 104, 115, 115, 120, 121, 131, 132, 140, 140, 149, 149, 150, 153, "…", 1071, 1075, 1080, 1119, 1123], "ζ = 1/4*": [35, 38, 56, 62, 69, 82, 91, 99, 106, 112, 114, 121, 123, 128, 132, "…", 1063, 1074, 1094, 1117, 1122], "ζ = 1/2": [53, 67, 67, 70, 80, 90, 98, 100, 107, 113, 117, 121, 123, 130, 136, "…", 1065, 1072, 1106, 1111, 1122]}, "(ζ, ζ, 0)": {"ζ = 0": [0, 0, 0, 42, 54, 85, 85, 95, 104, 115, 115, 120, 121, 131, 132, 140, 140, 149, 149, 150, 153, "…", 1071, 1075, 1080, 1119, 1123], "ζ = 1/3*": [54, 77, 77, 79, 83, 83, 87, 98, 98, 113, 125, 126, 126, 132, 132, 138, 142, 142, 142, 149, 153, 153, "…", 1053, 1060, 1068, 1068, 1109, 1115, 1115], "ζ = 1/2": [53, 67, 67, 70, 80, 90, 98, 100, 107, 113, 117, 121, 123, 130, 136, "…", 1065, 1072, 1106, 1111, 1122]}, "(0, 0, ζ)": {"ζ = 0": [0, 0, 0, 42, 42, 85, 85, 95, 108, 115, 115, 120, 120, 131, 131, 140, 140, 149, 149, 150, 153, 156, 160, 161, "…", 1065, 1070, 1080, 1080, 1108, 1123], "ζ = 1/4*": [38, 43, 57, 74, 79, 82, 90, 100, 110, 111, 115, 119, 123, 128, 143, "…", 1073, 1080, 1082, 1105, 1115], "ζ = 1/2": [68, 68, 76, 76, 90, 90, 103, 103, 106, 106, 122, 122, 139, 139, 139, 139, 155, 155, 157, 157, 158, 158, 166, 166, 170, 170, 171, 171, 177, 177, "…", 1038, 1038, 1076, 1076, 1079, 1079, 1079, 1079, 1103, 1103]}}, "density_of_states": {"bin_width_cm-1": 100, "percent_of_modes": [6, 23, 25, 4, 10, 12, 2, 0, 0, 5, 12, 2]}, "mean_frequency_cm-1": 434, "mean_frequency_by_element_cm-1": {"Sr": 152, "Ca": 210, "P": 648, "O": 495, "F": 235}, "debye_temperature_of_the_mean_frequency_K": 832, "widest_gap_cm-1": 341, "branch_groups": [{"branches": 72, "range_cm-1": [0, 374], "kinetic_energy_percent": {"O": 42, "Ca": 33}}, {"branches": 12, "range_cm-1": [420, 470], "kinetic_energy_percent": {"O": 98}}, {"branches": 18, "range_cm-1": [553, 607], "kinetic_energy_percent": {"O": 77, "P": 22}}, {"branches": 6, "range_cm-1": [948, 953], "kinetic_energy_percent": {"O": 99}}, {"branches": 18, "range_cm-1": [1016, 1123], "kinetic_energy_percent": {"O": 57, "P": 43}}], "zero_point_energy_meV_per_atom": 80.7, "vibrational_free_energy_meV_per_atom": {"50 K": 81, "100 K": 79, "200 K": 70, "298 K": 54, "600 K": -27, "1000 K": -189}, "vibrational_entropy_J_per_K_mol_atoms": {"50 K": 1.1, "100 K": 4.6, "200 K": 12.3, "298 K": 18.6, "600 K": 32.6, "1000 K": 44.4}, "isochoric_heat_capacity_J_per_K_mol_atoms": {"50 K": 2.7, "100 K": 7.9, "200 K": 14.2, "298 K": 17.5, "600 K": 22.1, "1000 K": 23.8}, "isochoric_specific_heat_at_298_K_J_per_g_K": 0.667, "mean_on_site_force_constant_N_per_m": {"Sr": 143, "Ca": 120, "P": 1033, "O": 327, "F": 72}, "rms_displacement_along_one_axis_at_298_K_Å": {"Sr": 0.078, "Ca": 0.088, "P": 0.07, "O": 0.1, "F": 0.124}, "rms_displacement_along_one_axis_at_0_K_Å": {"Sr": 0.039, "Ca": 0.049, "P": 0.04, "O": 0.06, "F": 0.069}, "rms_displacement_by_axis_at_298_K_Å": {"Sr": {"c": 0.067, "perpendicular to c": 0.083}, "Ca": {"c": 0.082, "perpendicular to c": 0.091}, "P": {"c": 0.07, "perpendicular to c": 0.07}, "O": {"c": 0.096, "perpendicular to c": 0.102}, "F": {"c": 0.165, "perpendicular to c": 0.097}}}, "ground_state": {"method": "r²SCAN", "program": "dft", "energy_above_hull_meV_per_atom": 4, "magnetic_order": "none"}, "notes_on_the_results": {"notes": ["The optical frequencies at Γ are without the shift of the longitudinal modes, which takes none above the highest.", "The zone's boundary is listed only where a wave doubles the cell. The softest mode there has 48% of its kinetic energy on O, 23% on F and 20% on Ca. F moves furthest."]}, "run_times": {"this_property": ["r²SCAN single point, 190 runs: from 16 s (42 atoms, 48 k-points) to 74 s (84 atoms, 24 k-points) on 16 vCPUs, summing to 2.4 h.", "r²SCAN DFPT permittivity and Born charges with their ground state (42 atoms, 36 k-points, further k-points of its own for the field's response): 36 s on 16 vCPUs (AMD EPYC).", "phonopy, phonon spectrum and thermal properties from given force constants (42 atoms): 11 s on 4 vCPUs (AMD EPYC).", "phonopy, phonon density of states from given force constants (42 atoms): 6 s on 4 vCPUs (AMD EPYC).", "phonopy, phonon dispersion from given force constants (42 atoms): 2 s on 4 vCPUs (AMD EPYC).", "Together these used 39 vCPU-hours."]}}